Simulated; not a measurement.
{"series": "Selective deposition: a molecule's loss from a layer of Hacac [acetylacetone (enol)] on amorphous Al₂O₃ with 7.2 OH per nm², by each co-reactant", "what_changes": "the co-reactant", "about": "These values are gathered from the members' own records, and the series may have further members that aren't given here. A pair of members is compared in the methods that have both. The methods disagree on it if two put it in opposite orders, each by more than any stated margin, and it's otherwise too close to tell if one is within that margin. Signs are counted likewise. A percentage is null where the mean size is within the margin. Agreement between methods doesn't show that they're right.", "quantities": [{"quantity": "the energy of the fastest reaction's top, from the reactants, in eV", "methods_and_checks": ["Each member is the first loss from one small, full layer, of a molecule from its better-held half (or of the nearest pairs, for a disulfide). A molecule's going back as it came is left out of the losses by heat. Which sorts were searched depends on what lies near those molecules, such as a proton of the face's, so a difference between members may be their packings' doing. A lower path, or another reaction altogether, may exist. Plane-wave PAW DFT on slabs in the DFT code. Learned potentials proposed the structures, r²SCAN+rVV10 converged them, and any other method is a single point on those. Energies have no zero-point terms. The fastest of the searched reactions is taken for each member, by transition-state theory at 250 °C and 10 Pa, so its sort can change along the series. No rate can exceed the gas's collisions with a site. A star marks what is bound to the surface, and an amorphous face is one small patch, whose sites may not be typical. A product can fall back until its by-product leaves, or until a further step uses it up, which is assumed to take a second. An H atom that splits off an arriving molecule on a metal is assumed not to return. This method's transition states missed our check against measurements: r²SCAN+rVV10 put 18 of 19, mostly of small molecules on silicon and metals, lower against the gas than experiments do, and was off by 0.38 eV on average (76% of their mean size, or 3.7 decades in a rate at 250 °C), and rev-vdW-DF2 by 0.30 eV (59%). A second check judged r²SCAN+rVV10's mean errors by pass marks that we fixed beforehand. Its measurements are mostly of small molecules, and its desorptions mostly of weakly bound ones, near 200 K. The 55 free-energy barriers to desorption from metals were 22% off, mostly too high, which passes, but is no better than guessing one value for all (rev-vdW-DF2 was 30% off, mostly too low, and misses). Without Au and Ag r²SCAN+rVV10's error is 32%, which would miss. The 31 on bare oxides and graphite were 18% off, which passes (rev-vdW-DF2 was 29% off, and misses). The 20 prefactors of desorption were 1.5 decades off, mostly too high, which only just passes, but is no better than guessing one value for all. The 16 free-energy barriers to a first reaction on metals were 26% off, mostly too low, which misses (rev-vdW-DF2 was 26% off, mostly too low, and misses). The 14 free-energy barriers to a layer's decomposition on metals were 51% off, mostly too high, which misses, and is no better than guessing one value for all (rev-vdW-DF2 was 50% off, and misses). The worst was four times too high, in a perfect layer that left its fragments no free site, and 3 more layers gave no value. The 10 chances that a precursor reacts at a collision were 4.2 decades off, too high in 8, which misses, and is no better than guessing one value for all (rev-vdW-DF2 was 4.0 decades off, too high in 8, and misses). About half of those references are our estimates from the dose that saturates a face, whereas the calculation is for its best site. The 12 chances that H₂ or CH₄ reacts at a collision with a metal were 1.6 decades off, too high in 12, which passes (rev-vdW-DF2 was 1.0 decades off, too high in 10, and passes). The 43 full layers' densities were 27% off, which misses. On metals the outcome was right for 42 of 43 molecules that react on heating, and 18 of 27 that leave whole, which misses. Another 5 of its slowest cases hadn't ended. No rate was checked for a precursor of Mo, Ru or Hf, on a native oxide, or for any precursor on a layer. These are calculated steps on ideal slabs, and no forecast of whether or where a film grows, even where the methods agree. A rule that we built on such steps called 22 of 50 published cases of selective deposition rightly (44%), where always saying “no selectivity” gets 25."], "members": [{"member": "H₂ [hydrogen]", "note": "C₅H₇O₂* + H₂ → Hacac + H*. In r²SCAN+rVV10 its products lie 0.55 eV above that top, which can matter more to its rate. The layer is crowded, in that its weakest molecule gains 0.7 eV less than a lone one in r²SCAN+rVV10. Any one molecule's loss can relieve that, so a fast loss may only thin the layer.", "r²SCAN+rVV10": 1.63, "rev-vdW-DF2": 1.61, "optB88-vdW": 1.64, "HSE06-D3(BJ)": 1.57, "ωB97M-V": 1.61}, {"member": "H₂O [water]", "note": "C₅H₇O₂* + H₂O → Hacac + OH*. The layer is crowded, in that its weakest molecule gains 0.7 eV less than a lone one in r²SCAN+rVV10. Any one molecule's loss can relieve that, so a fast loss may only thin the layer. ", "r²SCAN+rVV10": 0.47, "rev-vdW-DF2": 0.53, "optB88-vdW": 0.45, "HSE06-D3(BJ)": 0.56, "ωB97M-V": 0.46}], "agreement": {"margin": 0.03, "all methods": {"on_each_member's_sign": {"agree": 2, "disagree": 0}, "on_each_pair's_order": {"agree": 1, "disagree": 0}}, "rev-vdW-DF2 against r²SCAN+rVV10": {"on_each_member's_sign": {"agree": 2, "disagree": 0}, "on_each_pair's_order": {"agree": 1, "disagree": 0}, "mean_difference": 0.02, "mean_absolute_difference_as_percent_of_the_mean_size": 3.8, "mean_absolute_difference_in_changes_between_members_as_percent_of_their_mean_size": 6.9}, "optB88-vdW against r²SCAN+rVV10": {"on_each_member's_sign": {"agree": 2, "disagree": 0}, "on_each_pair's_order": {"agree": 1, "disagree": 0}, "mean_difference": -0.005, "mean_absolute_difference_as_percent_of_the_mean_size": 1.4, "mean_absolute_difference_in_changes_between_members_as_percent_of_their_mean_size": 2.6}, "HSE06-D3(BJ) against r²SCAN+rVV10": {"on_each_member's_sign": {"agree": 2, "disagree": 0}, "on_each_pair's_order": {"agree": 1, "disagree": 0}, "mean_difference": 0.015, "mean_absolute_difference_as_percent_of_the_mean_size": 7.1, "mean_absolute_difference_in_changes_between_members_as_percent_of_their_mean_size": 12.9}, "ωB97M-V against r²SCAN+rVV10": {"on_each_member's_sign": {"agree": 2, "disagree": 0}, "on_each_pair's_order": {"agree": 1, "disagree": 0}, "mean_difference": -0.015, "mean_absolute_difference_as_percent_of_the_mean_size": 1.4, "mean_absolute_difference_in_changes_between_members_as_percent_of_their_mean_size": 0.9}}}, {"quantity": "the fastest reaction's barrier from the bound molecule, in eV", "methods_and_checks": ["Each member is the first loss from one small, full layer, of a molecule from its better-held half (or of the nearest pairs, for a disulfide). A molecule's going back as it came is left out of the losses by heat. Which sorts were searched depends on what lies near those molecules, such as a proton of the face's, so a difference between members may be their packings' doing. A lower path, or another reaction altogether, may exist. Plane-wave PAW DFT on slabs in the DFT code. Learned potentials proposed the structures, r²SCAN+rVV10 converged them, and any other method is a single point on those. Energies have no zero-point terms. The fastest of the searched reactions is taken for each member, by transition-state theory at 250 °C and 10 Pa, so its sort can change along the series. No rate can exceed the gas's collisions with a site. A star marks what is bound to the surface, and an amorphous face is one small patch, whose sites may not be typical. A product can fall back until its by-product leaves, or until a further step uses it up, which is assumed to take a second. An H atom that splits off an arriving molecule on a metal is assumed not to return. This method's transition states missed our check against measurements: r²SCAN+rVV10 put 18 of 19, mostly of small molecules on silicon and metals, lower against the gas than experiments do, and was off by 0.38 eV on average (76% of their mean size, or 3.7 decades in a rate at 250 °C), and rev-vdW-DF2 by 0.30 eV (59%). A second check judged r²SCAN+rVV10's mean errors by pass marks that we fixed beforehand. Its measurements are mostly of small molecules, and its desorptions mostly of weakly bound ones, near 200 K. The 55 free-energy barriers to desorption from metals were 22% off, mostly too high, which passes, but is no better than guessing one value for all (rev-vdW-DF2 was 30% off, mostly too low, and misses). Without Au and Ag r²SCAN+rVV10's error is 32%, which would miss. The 31 on bare oxides and graphite were 18% off, which passes (rev-vdW-DF2 was 29% off, and misses). The 20 prefactors of desorption were 1.5 decades off, mostly too high, which only just passes, but is no better than guessing one value for all. The 16 free-energy barriers to a first reaction on metals were 26% off, mostly too low, which misses (rev-vdW-DF2 was 26% off, mostly too low, and misses). The 14 free-energy barriers to a layer's decomposition on metals were 51% off, mostly too high, which misses, and is no better than guessing one value for all (rev-vdW-DF2 was 50% off, and misses). The worst was four times too high, in a perfect layer that left its fragments no free site, and 3 more layers gave no value. The 10 chances that a precursor reacts at a collision were 4.2 decades off, too high in 8, which misses, and is no better than guessing one value for all (rev-vdW-DF2 was 4.0 decades off, too high in 8, and misses). About half of those references are our estimates from the dose that saturates a face, whereas the calculation is for its best site. The 12 chances that H₂ or CH₄ reacts at a collision with a metal were 1.6 decades off, too high in 12, which passes (rev-vdW-DF2 was 1.0 decades off, too high in 10, and passes). The 43 full layers' densities were 27% off, which misses. On metals the outcome was right for 42 of 43 molecules that react on heating, and 18 of 27 that leave whole, which misses. Another 5 of its slowest cases hadn't ended. No rate was checked for a precursor of Mo, Ru or Hf, on a native oxide, or for any precursor on a layer. These are calculated steps on ideal slabs, and no forecast of whether or where a film grows, even where the methods agree. A rule that we built on such steps called 22 of 50 published cases of selective deposition rightly (44%), where always saying “no selectivity” gets 25."], "members": [{"member": "H₂ [hydrogen]", "note": "C₅H₇O₂* + H₂ → Hacac + H*. In r²SCAN+rVV10 its products lie 0.55 eV above that top, which can matter more to its rate. The layer is crowded, in that its weakest molecule gains 0.7 eV less than a lone one in r²SCAN+rVV10. Any one molecule's loss can relieve that, so a fast loss may only thin the layer.", "r²SCAN+rVV10": 1.77, "rev-vdW-DF2": 1.75, "optB88-vdW": 1.82, "HSE06-D3(BJ)": 1.73, "ωB97M-V": 1.78}, {"member": "H₂O [water]", "note": "C₅H₇O₂* + H₂O → Hacac + OH*. The layer is crowded, in that its weakest molecule gains 0.7 eV less than a lone one in r²SCAN+rVV10. Any one molecule's loss can relieve that, so a fast loss may only thin the layer. ", "r²SCAN+rVV10": 1.35, "rev-vdW-DF2": 1.33, "optB88-vdW": 1.33, "HSE06-D3(BJ)": 1.35, "ωB97M-V": 1.28}], "agreement": {"margin": 0.03, "all methods": {"on_each_member's_sign": {"agree": 2, "disagree": 0}, "on_each_pair's_order": {"agree": 1, "disagree": 0}}, "rev-vdW-DF2 against r²SCAN+rVV10": {"on_each_member's_sign": {"agree": 2, "disagree": 0}, "on_each_pair's_order": {"agree": 1, "disagree": 0}, "mean_difference": -0.02, "mean_absolute_difference_as_percent_of_the_mean_size": 1.3, "mean_absolute_difference_in_changes_between_members_as_percent_of_their_mean_size": 0.0}, "optB88-vdW against r²SCAN+rVV10": {"on_each_member's_sign": {"agree": 2, "disagree": 0}, "on_each_pair's_order": {"agree": 1, "disagree": 0}, "mean_difference": 0.015, "mean_absolute_difference_as_percent_of_the_mean_size": 2.2, "mean_absolute_difference_in_changes_between_members_as_percent_of_their_mean_size": 16.7}, "HSE06-D3(BJ) against r²SCAN+rVV10": {"on_each_member's_sign": {"agree": 2, "disagree": 0}, "on_each_pair's_order": {"agree": 1, "disagree": 0}, "mean_difference": -0.02, "mean_absolute_difference_as_percent_of_the_mean_size": 1.3, "mean_absolute_difference_in_changes_between_members_as_percent_of_their_mean_size": 9.5}, "ωB97M-V against r²SCAN+rVV10": {"on_each_member's_sign": {"agree": 2, "disagree": 0}, "on_each_pair's_order": {"agree": 1, "disagree": 0}, "mean_difference": -0.03, "mean_absolute_difference_as_percent_of_the_mean_size": 2.6, "mean_absolute_difference_in_changes_between_members_as_percent_of_their_mean_size": 19.0}}}, {"quantity": "the fastest reaction's effective free-energy barrier G at 250 °C and 10 Pa, in eV, such that its rate for a site is (kT/h) exp(−G/kT)", "methods_and_checks": ["Each member is the first loss from one small, full layer, of a molecule from its better-held half (or of the nearest pairs, for a disulfide). A molecule's going back as it came is left out of the losses by heat. Which sorts were searched depends on what lies near those molecules, such as a proton of the face's, so a difference between members may be their packings' doing. A lower path, or another reaction altogether, may exist. Plane-wave PAW DFT on slabs in the DFT code. Learned potentials proposed the structures, r²SCAN+rVV10 converged them, and any other method is a single point on those. Energies have no zero-point terms. The fastest of the searched reactions is taken for each member, by transition-state theory at 250 °C and 10 Pa, so its sort can change along the series. No rate can exceed the gas's collisions with a site. A star marks what is bound to the surface, and an amorphous face is one small patch, whose sites may not be typical. A product can fall back until its by-product leaves, or until a further step uses it up, which is assumed to take a second. An H atom that splits off an arriving molecule on a metal is assumed not to return. This method's transition states missed our check against measurements: r²SCAN+rVV10 put 18 of 19, mostly of small molecules on silicon and metals, lower against the gas than experiments do, and was off by 0.38 eV on average (76% of their mean size, or 3.7 decades in a rate at 250 °C), and rev-vdW-DF2 by 0.30 eV (59%). A second check judged r²SCAN+rVV10's mean errors by pass marks that we fixed beforehand. Its measurements are mostly of small molecules, and its desorptions mostly of weakly bound ones, near 200 K. The 55 free-energy barriers to desorption from metals were 22% off, mostly too high, which passes, but is no better than guessing one value for all (rev-vdW-DF2 was 30% off, mostly too low, and misses). Without Au and Ag r²SCAN+rVV10's error is 32%, which would miss. The 31 on bare oxides and graphite were 18% off, which passes (rev-vdW-DF2 was 29% off, and misses). The 20 prefactors of desorption were 1.5 decades off, mostly too high, which only just passes, but is no better than guessing one value for all. The 16 free-energy barriers to a first reaction on metals were 26% off, mostly too low, which misses (rev-vdW-DF2 was 26% off, mostly too low, and misses). The 14 free-energy barriers to a layer's decomposition on metals were 51% off, mostly too high, which misses, and is no better than guessing one value for all (rev-vdW-DF2 was 50% off, and misses). The worst was four times too high, in a perfect layer that left its fragments no free site, and 3 more layers gave no value. The 10 chances that a precursor reacts at a collision were 4.2 decades off, too high in 8, which misses, and is no better than guessing one value for all (rev-vdW-DF2 was 4.0 decades off, too high in 8, and misses). About half of those references are our estimates from the dose that saturates a face, whereas the calculation is for its best site. The 12 chances that H₂ or CH₄ reacts at a collision with a metal were 1.6 decades off, too high in 12, which passes (rev-vdW-DF2 was 1.0 decades off, too high in 10, and passes). The 43 full layers' densities were 27% off, which misses. On metals the outcome was right for 42 of 43 molecules that react on heating, and 18 of 27 that leave whole, which misses. Another 5 of its slowest cases hadn't ended. No rate was checked for a precursor of Mo, Ru or Hf, on a native oxide, or for any precursor on a layer. These are calculated steps on ideal slabs, and no forecast of whether or where a film grows, even where the methods agree. A rule that we built on such steps called 22 of 50 published cases of selective deposition rightly (44%), where always saying “no selectivity” gets 25."], "members": [{"member": "H₂ [hydrogen]", "note": "C₅H₇O₂* + H₂ → Hacac + H*. In r²SCAN+rVV10 its products lie 0.55 eV above that top, which can matter more to its rate. In r²SCAN+rVV10 that rate is 10^-14.4 s⁻¹. The layer is crowded, in that its weakest molecule gains 0.7 eV less than a lone one in r²SCAN+rVV10. Any one molecule's loss can relieve that, so a fast loss may only thin the layer.", "r²SCAN+rVV10": 2.84, "rev-vdW-DF2": 2.83, "optB88-vdW": 2.86, "HSE06-D3(BJ)": 2.79, "ωB97M-V": 2.84}, {"member": "H₂O [water]", "note": "C₅H₇O₂* + H₂O → Hacac + OH*. In r²SCAN+rVV10 that rate is 10^-3.5 s⁻¹. The layer is crowded, in that its weakest molecule gains 0.7 eV less than a lone one in r²SCAN+rVV10. Any one molecule's loss can relieve that, so a fast loss may only thin the layer. ", "r²SCAN+rVV10": 1.71, "rev-vdW-DF2": 1.78, "optB88-vdW": 1.69, "HSE06-D3(BJ)": 1.81, "ωB97M-V": 1.71}], "agreement": {"margin": 0.05, "all methods": {"on_each_member's_sign": {"agree": 2, "disagree": 0}, "on_each_pair's_order": {"agree": 1, "disagree": 0}}, "rev-vdW-DF2 against r²SCAN+rVV10": {"on_each_member's_sign": {"agree": 2, "disagree": 0}, "on_each_pair's_order": {"agree": 1, "disagree": 0}, "mean_difference": 0.03, "mean_absolute_difference_as_percent_of_the_mean_size": 1.8, "mean_absolute_difference_in_changes_between_members_as_percent_of_their_mean_size": 7.1}, "optB88-vdW against r²SCAN+rVV10": {"on_each_member's_sign": {"agree": 2, "disagree": 0}, "on_each_pair's_order": {"agree": 1, "disagree": 0}, "mean_difference": 0.0, "mean_absolute_difference_as_percent_of_the_mean_size": 0.9, "mean_absolute_difference_in_changes_between_members_as_percent_of_their_mean_size": 3.5}, "HSE06-D3(BJ) against r²SCAN+rVV10": {"on_each_member's_sign": {"agree": 2, "disagree": 0}, "on_each_pair's_order": {"agree": 1, "disagree": 0}, "mean_difference": 0.025, "mean_absolute_difference_as_percent_of_the_mean_size": 3.3, "mean_absolute_difference_in_changes_between_members_as_percent_of_their_mean_size": 13.3}, "ωB97M-V against r²SCAN+rVV10": {"on_each_member's_sign": {"agree": 2, "disagree": 0}, "on_each_pair's_order": {"agree": 1, "disagree": 0}, "mean_difference": 0.0, "mean_absolute_difference_as_percent_of_the_mean_size": 0.0, "mean_absolute_difference_in_changes_between_members_as_percent_of_their_mean_size": 0.0}}}]}